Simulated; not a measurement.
{"formula": "CuCd2GaSe4", "space_group": "I-42m", "property": "shifts of the vibrations at Γ with pressure", "method": {"name": "harmonic modes at Γ, from force constants by displacements in r²SCAN+rVV10, in cells with 2% less and more volume, with the shape and atoms relaxed", "program": "The DFT code, with our own scripts for the modes and their slopes", "known_error": "In our tests on 14 insulators without moments, half of 62 measured slopes, all under 10 cm⁻¹ per GPa, were met within 0.4, and nine in ten within 1.1."}, "notes": ["A Grüneisen parameter is −d ln ν/d ln V, and a slope is that times the frequency over the bulk modulus, both at zero pressure and 0 K.", "Under 50 cm⁻¹ neither a Grüneisen parameter nor a slope counts as a value, since a small error in the forces can change them much.", "In our tests, two codes' Grüneisen parameters differed by up to 0.15 for lines above 170 cm⁻¹, and mostly by up to 0.4 for those from 90 to 150, and none under 90 was compared. For a line near 90 cm⁻¹ that pressure softens fast, they were −5.9 and −4.4.", "Polar modes are taken at their transverse frequencies.", "The remaining notes are on the crystal's structure and ground state.", "r²SCAN+rVV10 puts Cu's and Ag's filled d levels too high, so such a compound's gap is typically 0.6 to 1.1 eV too narrow, and can close."], "structure": {"cell": {"a": 5.802, "c": 11.782}, "sites": [["Cu", "2a", 0, 0, 0], ["Cd", "4d", 0, 0.5, 0.25], ["Ga", "2b", 0, 0, 0.5], ["Se", "8i", 0.2499, 0.2499, 0.3895]], "relaxed_in": "r²SCAN+rVV10", "starting_structure": "a calculated one from the Materials Project"}, "values": {"highest_mode_slope_cm-1_per_GPa": 6.1, "highest_mode_gruneisen_parameter": 1.61, "least_gruneisen_parameter_of_modes_from_50_cm-1": -0.6, "modes": [{"frequency_cm-1": 48, "symmetry": "E", "allowed_in": "Raman and infrared", "gruneisen_parameter": null, "slope_cm-1_per_GPa": null, "kinetic_energy_and_motion": "Cd 36%, Se 33%, Cu 26%"}, {"frequency_cm-1": 57, "symmetry": "B1", "allowed_in": "Raman", "gruneisen_parameter": -0.4, "slope_cm-1_per_GPa": -0.4, "kinetic_energy_and_motion": "Cd 75%, Se 25%"}, {"frequency_cm-1": 71, "symmetry": "E", "allowed_in": "Raman and infrared", "gruneisen_parameter": -0.6, "slope_cm-1_per_GPa": -0.7, "kinetic_energy_and_motion": "Cd 57%, Se 27%"}, {"frequency_cm-1": 76, "symmetry": "B2", "allowed_in": "Raman and infrared", "gruneisen_parameter": -0.2, "slope_cm-1_per_GPa": -0.3, "kinetic_energy_and_motion": "Cu 51%, Se 26%, Ga 22%"}, {"frequency_cm-1": 141, "symmetry": "E", "allowed_in": "Raman and infrared", "gruneisen_parameter": 2.2, "slope_cm-1_per_GPa": 5.0, "kinetic_energy_and_motion": "Cu 50%, Cd 28%; stretches Cu–Se"}, {"frequency_cm-1": 158, "symmetry": "B2", "allowed_in": "Raman and infrared", "gruneisen_parameter": 1.6, "slope_cm-1_per_GPa": 4.2, "kinetic_energy_and_motion": "Cd 37%, Cu 26%, Se 22%"}, {"frequency_cm-1": 171, "symmetry": "A2", "allowed_in": "neither Raman nor infrared", "gruneisen_parameter": 1.26, "slope_cm-1_per_GPa": 3.5, "kinetic_energy_and_motion": "Se 100%"}, {"frequency_cm-1": 174, "symmetry": "A1", "allowed_in": "Raman", "gruneisen_parameter": 1.79, "slope_cm-1_per_GPa": 5.0, "kinetic_energy_and_motion": "Se 100%"}, {"frequency_cm-1": 178, "symmetry": "B2", "allowed_in": "Raman and infrared", "gruneisen_parameter": 2.23, "slope_cm-1_per_GPa": 6.4, "kinetic_energy_and_motion": "Se 57%, Cd 29%; stretches Cu–Se"}, {"frequency_cm-1": 182, "symmetry": "E", "allowed_in": "Raman and infrared", "gruneisen_parameter": 1.42, "slope_cm-1_per_GPa": 4.2, "kinetic_energy_and_motion": "Se 67%, Cd 29%"}, {"frequency_cm-1": 190, "symmetry": "E", "allowed_in": "Raman and infrared", "gruneisen_parameter": 2.22, "slope_cm-1_per_GPa": 6.8, "kinetic_energy_and_motion": "Se 69%, Cd 17%; stretches Cu–Se"}, {"frequency_cm-1": 195, "symmetry": "A1", "allowed_in": "Raman", "gruneisen_parameter": 1.36, "slope_cm-1_per_GPa": 4.3, "kinetic_energy_and_motion": "Se 100%"}, {"frequency_cm-1": 216, "symmetry": "B1", "allowed_in": "Raman", "gruneisen_parameter": 1.6, "slope_cm-1_per_GPa": 5.6, "kinetic_energy_and_motion": "Se 75%, Cd 25%"}, {"frequency_cm-1": 228, "symmetry": "B2", "allowed_in": "Raman and infrared", "gruneisen_parameter": 1.54, "slope_cm-1_per_GPa": 5.7, "kinetic_energy_and_motion": "Ga 52%, Se 48%; stretches Ga–Se"}, {"frequency_cm-1": 234, "symmetry": "E", "allowed_in": "Raman and infrared", "gruneisen_parameter": 1.61, "slope_cm-1_per_GPa": 6.1, "kinetic_energy_and_motion": "Ga 56%, Se 44%; stretches Ga–Se"}], "bulk_modulus_GPa": 62, "percent_change_of_axes_for_1_percent_of_volume": {"a": 0.37, "c": 0.26}}, "ground_state": {"method": "r²SCAN+rVV10", "program": "dft", "energy_above_hull_meV_per_atom": 21, "magnetic_order": "none"}, "notes_on_the_results": {"notes": ["A separate calculation of its harmonic spectrum, by frozen waves, found no imaginary mode at its own wavevectors."]}, "run_times": {"this_property": ["r²SCAN+rVV10 relaxation in a fixed cell, 5 runs (8 atoms, 200 k-points): from 8 s (2 steps) to 12 s (3 steps) on 16 vCPUs (AMD EPYC), summing to 51 s.", "r²SCAN+rVV10 finite-difference Γ-point phonons with their ground state, 4 runs (8 atoms): from 73 s (200 k-points) to 4.0 min (800 k-points) on 16 vCPUs (AMD EPYC), summing to 13 min.", "Together these used 3.6 vCPU-hours."]}}